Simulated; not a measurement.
{"formula": "Cs2CeScSe4", "space_group": "P-3m1", "property": "effective masses", "method": {"name": "r²SCAN+rVV10 without spin–orbit coupling or phonons, as the bare bands' conductivity masses, averaged over each edge's carriers at 300 K", "program": "The DFT code and BoltzTraP2 26.3.1", "known_error": "We have no test on magnets or on bands as narrow as its holes', whose masses depend strongly on the functional, and whose real carriers often hop as small polarons."}, "notes": ["A carrier's mass is the harmonic mean over directions.", "The distance to the next band is the least at one k-point, among the states within 0.1 eV of the edge.", "A density-of-states mass is that of one band with both spins which would hold as many carriers.", "The moments are held in their order, which a real crystal may have lost at 300 K. Another order, even of nearly the same energy, can halve or double a heavy mass.", "Values are capped at 50 mₑ. A heavier mass is only rough, and the interpolation's noise can make it far too light.", "The remaining notes are on the crystal's structure and ground state.", "r²SCAN leaves the 4f electron of trivalent Ce at the Fermi level, which can make an insulator a metal. A partly filled 4f shell has several states in r²SCAN, and a calculation can end in one that is up to 0.1 eV per atom above the lowest.", "Beside the open 4f shell of trivalent Ce, Eu or Yb, the gap in r²SCAN+rVV10 usually opens at the 4f levels, and was 4 to 8 times too narrow in our tests on five oxides.", "r²SCAN+rVV10 can choose the wrong magnetic order, or give one to a crystal that really has none."], "caution": "Some of these results are doubtful; see the notes after them.", "structure": {"cell": {"a": 4.206, "c": 16.564}, "sites": [["Cs", "2d", "1/3", "2/3", 0.2586], ["Ce", "1a", 0, 0, 0], ["Sc", "1b", 0, 0, 0.5], ["Se", "2d", "1/3", "2/3", 0.5842], ["Se", "2d", "1/3", "2/3", 0.8981]], "relaxed_in": "r²SCAN+rVV10", "starting_structure": "a calculated one from the Open Quantum Materials Database"}, "values": {"electron_mass_mₑ": 0.77, "electron_masses_by_direction_mₑ": {"in the ab plane": 0.71, "along c": 0.94}, "electron_density_of_states_mass_mₑ": 1.2, "effective_density_of_conduction_states_at_300_K_per_cm3": 3.2e+19, "conduction_bottom_at": "M", "distance_to_the_next_conduction_band_of_its_spin_eV": 0.19, "distance_to_the_conduction_bottom_of_the_other_spin_eV": 0.04, "hole_mass_mₑ": 28, "hole_masses_by_direction_mₑ": {"in the ab plane": 18, "along c": "over 50"}, "hole_density_of_states_mass_mₑ": 11, "effective_density_of_valence_states_at_300_K_per_cm3": 9.3e+20, "valence_top_at": "K", "distance_to_the_next_valence_band_of_its_spin_eV": 1.55, "distance_to_the_valence_top_of_the_other_spin_eV": 1.52}, "ground_state": {"method": "r²SCAN+rVV10", "program": "dft", "energy_above_hull_meV_per_atom": 31, "magnetic_order": "ferromagnetic", "kind_of_order_is_decided_in_this_method": false}, "notes_on_the_results": {"notes": ["Holes, whose edge lies at K: 18.4 mₑ in the ab plane and 70000 along c, with a harmonic mean of 27.5. Their density-of-states mass, that of one band with both spins which would hold as many carriers as all their valleys do, is 11.1 mₑ. At the edge's own wavevector, the next band of its spin lies 2.36 eV lower. Among the states within 0.1 eV of the edge, that vertical distance falls to about 1.55 eV. The other spin's edge lies about 1.52 eV lower.", "HSE06 puts the valence top at Γ, so the holes' masses may differ from these.", "The gap of these bands, 0.46 eV, is well under HSE06's, 2.48, so their edges may be other states than the real ones, or have other shapes.", "The conduction band may be cerium's 4f, which r²SCAN misplaces.", "The remaining notes are on the crystal's structure and ground state.", "The magnetic order is undecided, since the lowest states are too close to rank with confidence.", "The magnetic order is in doubt, since the runs that ranked the orders may have filled the orbitals differently."]}, "run_times": {"this_property": ["r²SCAN+rVV10 single point with band energies, 7 runs (8 atoms, 225 k-points, spin-polarised): from 64 s (bands at 27 k-points) to 2.0 min (bands at 320 k-points) on 16 vCPUs (Intel Xeon), summing to 11 min.", "BoltzTraP2, band interpolation and Boltzmann transport (8 atoms, 6 bands, 371 irreducible k-points): 6 s on 4 vCPUs (AMD EPYC).", "Together these used 3.0 vCPU-hours."]}}